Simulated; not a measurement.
{"formula": "HfN", "space_group": "Fm-3m", "property": "surface energy and work function", "of": {"face": "(1 1 1)", "terminations": ["N, with Hf at 1.31 Å beneath it as cut", "Hf, with N at 1.31 Å beneath it as cut"]}, "method": {"name": "r²SCAN on a slab", "program": "dft", "known_error": "In our r²SCAN tests, work functions were 0.2 eV too low on average and up to 0.7 (37 faces of 16 crystals), and five elements' mean surface energies within 21% of measurement; compounds' are untested."}, "notes": ["The surface stress is rough: in our test on one face of a metal, it went from 0.8 to 1.9 N/m with the mesh and the thickness.", "The cut breaks 33.8 Hf–Hf (3.20 Å) and 33.8 Hf–N (2.26 Å) bonds per nm², for the two new faces together.", "The slab's two sides differ, so its energy and stress are their means, and any pair of numbers is in the order of the terminations.", "The slab is bare and stoichiometric. A learned potential (PET-OMat) chose its cut and starting positions, from which r²SCAN relaxed it, with its middle held. A reconstruction may have been missed, and no other thickness was tried.", "The values leave out spin–orbit coupling.", "The remaining notes are on the crystal's structure and ground state.", "A real form can lie above another if it is made at high pressure or temperature. DFT can also misrank two forms, as r²SCAN puts rutile above anatase, and hcp Co above bcc."], "caution": "The crystal's structure or ground state is in some doubt; see the notes after the results.", "structure": {"cell": {"a": 4.525}, "sites": [["Hf", "4a", 0, 0, 0], ["N", "4b", 0.5, 0.5, 0.5]], "relaxed_in": "r²SCAN", "starting_structure": "a measured one from the Crystallography Open Database", "slab": {"atoms": 12, "thickness_A": 15.7, "surface_cell": {"a": 3.2, "b": 3.2, "gamma": 120.0}}}, "values": {"mean_surface_energy_J_per_m2": 2.61, "work_function_eV": [6.13, 4.6], "mean_tensile_surface_stress_averaged_over_directions_N_per_m": -2.1, "outer_atoms_move_out_from_slab_middle_A": [{"N": -0.28}, {"Hf": 0.0}]}, "measured": ["Measured on HfN (Fm-3m): work function 3.7 eV."], "ground_state": {"method": "r²SCAN", "program": "dft", "energy_above_hull_meV_per_atom": 39, "magnetic_order": "none"}, "notes_on_the_results": {"notes": ["Another cut of this face gives 2.8 J/m².", "The remaining notes are on the crystal's structure and ground state.", "The crystal lies 39 meV per atom above another structure of this formula, one from OQMD in space group P6_3/mmc."]}, "run_times": {"this_property": ["The learned potential PET-OMat, screening and relaxations of candidate slabs, 3 runs (at most 112 atoms): from 17 s (1 face) to 40 s (7 faces) on 16 vCPUs (AMD EPYC), summing to 90 s.", "r²SCAN relaxation in a fixed cell, 5 runs (cell with vacuum): from 31 s (12 atoms, 144 k-points, 5 steps) to 4.4 min (40 atoms, 48 k-points, 5 steps) on 16 vCPUs, summing to 9.4 min.", "r²SCAN single point, 7 runs: from 11 s (2 atoms, 7,225 k-points) to 42 s (4 atoms, 4,428 k-points) on 4 vCPUs (AMD EPYC), summing to 2.9 min.", "r²SCAN single point, 3 runs (cell with vacuum): from 31 s (24 atoms, 170 k-points) to 64 s (40 atoms, 108 k-points) on 16 vCPUs (AMD EPYC), summing to 2.1 min.", "Together these used 3.7 vCPU-hours.", "These runs were for 5 cuts of its faces together."]}}